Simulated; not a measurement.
{"formula": "K2Cu2PuTe4", "space_group": "C2/m", "property": "altermagnetism and spin splitting", "method": {"name": "r²SCAN+rVV10", "program": "dft", "known_error": "Its classing of a given order agreed with a second analysis for all 137 antiferromagnets in our tests, so it is as sure as the calculated order and structure."}, "notes": ["These values belong to the calculated collinear order, which may well not be the real one, and another order would have others.", "The values leave out spin–orbit coupling.", "The remaining notes are on the crystal's structure and ground state.", "A partly filled 5f shell has several states in r²SCAN, and a calculation can end in one that is up to 0.1 eV per atom above the lowest, with another gap and another ranking of the magnetic orders. In our tests, r²SCAN's volumes for metals with moments on plutonium ran from 6% too small to 10% too large.", "The moments on plutonium are the spins alone, without the orbital moment, which opposes the spin and is usually as large or larger. The real moments on plutonium, and their order, may be quite different, and in many such metals they vanish. With five 5f electrons plutonium's real moment is about 1 μB at most, and with six it is zero, so a larger spin here doesn't mean a larger real moment.", "DFT can miss strong correlation in the 5f bands of plutonium, so the real states at the Fermi level may be quite different.", "r²SCAN+rVV10 can give a metal moments that are too large, or that the real one lacks, and can choose the wrong order."], "structure": {"cell": {"a": 15.773, "b": 4.252, "c": 8.431, "beta": 109.6}, "sites": [["K", "4i", 0.1318, 0, 0.5518], ["Cu", "4i", 0.3127, 0, 0.0063], ["Pu", "2a", 0, 0, 0], ["Te", "4i", 0.2048, 0, 0.1877], ["Te", "4i", 0.4748, 0, 0.2418]], "relaxed_in": "r²SCAN+rVV10", "starting_structure": "a calculated one from the Alexandria database"}, "values": {"is_altermagnet": false, "largest_spin_moment_within_a_sphere_μB": 4.73}, "ground_state": {"method": "r²SCAN+rVV10", "program": "dft", "energy_above_hull_meV_per_atom": 3, "magnetic_order": "antiferromagnetic"}, "notes_on_the_results": {"notes": ["In the calculated order, spins are parallel out to 4.25 Å, and opposed in all of the Pu–Pu pairs at 8.17 Å and in none at 8.43 Å. The real crystal's pattern can be another.", "It isn't an altermagnet, since a translation takes one spin's atoms to the other's, which makes the two spins' bands the same at every k-point. None of the orders that were searched is one."]}}